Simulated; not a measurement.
{"formula": "C10H8CoN6O4S2", "space_group": "P-1", "property": "one free layer's structure and bands, and the energy to peel it off the crystal", "method": {"name": "r²SCAN+rVV10, with HSE06 for the gap that is marked so", "program": "dft", "known_error": "Layers with moments or a Hubbard U are all but untested against measurement, and in our tests of r²SCAN+rVV10 on others its exfoliation energies lay within the wide scatter of measurements for three crystals and 35% under the one measurement for a fourth, the gaps of 11 monolayers were on average a fifth narrower than tunnelling spectra give on a substrate (which itself narrows them), and the ionisation energies of three dichalcogenides were within 0.15 eV of the usual values on a substrate, so that with the narrow gaps their affinities came out 0.4 to 0.6 eV too large, while wide-gap BN's ionisation energy was 1.5 eV too small. Those tests were all without HSE06."}, "notes": ["Energies are for each Å² that the layer has in the crystal.", "The gap is called direct or indirect in the zone of the layer's magnetic cell.", "X lies along the layer's a, and Y along its b.", "The layer's values leave out spin–orbit coupling.", "The free layer keeps the order of spins that it has within the crystal, and no other was tried.", "The shortest contact between the crystal's layers is O–H.", "The layer was relaxed with about 14 Å of vacuum between its images, keeping its symmetry, and wasn't tested for distortions or unstable vibrations.", "The space group and the ground state are the bulk crystal's, as are the sizes of the errors in the later notes, though their warnings about the method hold for the layer too.", "The remaining notes are on the crystal's structure and ground state.", "Without a U, the gap in r²SCAN+rVV10 of a compound with moments on an open d shell can be several times too narrow.", "r²SCAN+rVV10 can choose the wrong magnetic order, or give one to a crystal that really has none."], "caution": "Some of these results are doubtful; see the notes after them.", "structure": {"free_layer": {"layer_group_in_its_standard_setting": "c2/m11", "cell": {"a": 11.336, "b": 12.174, "gamma": 90.0}, "columns": ["element", "x", "y", "height_Å", "moment_within_its_sphere_μB"], "atoms": [["Co", 0.0, 0.0, 0.0, 2.47], ["Co", 0.5, 0.5, 0.0, -2.47], ["C", 0.0, 0.2124, -1.688, 0.0], ["C", 0.5, 0.7124, -1.688, 0.0], ["C", 0.1975, 0.7387, -1.202, 0.01], ["C", 0.3025, 0.2387, -1.202, -0.01], ["C", 0.6975, 0.2387, -1.202, -0.01], ["C", 0.8025, 0.7387, -1.202, 0.01], ["C", 0.2448, 0.1518, -0.639, 0.0], ["C", 0.2552, 0.6518, -0.639, 0.0], ["C", 0.7448, 0.6518, -0.639, 0.0], ["C", 0.7552, 0.1518, -0.639, 0.0], ["C", 0.2448, 0.8482, 0.639, 0.0], ["C", 0.2552, 0.3482, 0.639, 0.0], ["C", 0.7448, 0.3482, 0.639, 0.0], ["C", 0.7552, 0.8482, 0.639, 0.0], ["C", 0.1975, 0.2613, 1.202, 0.01], ["C", 0.3025, 0.7613, 1.202, -0.01], ["C", 0.6975, 0.7613, 1.202, -0.01], ["C", 0.8025, 0.2613, 1.202, 0.01], ["C", 0.0, 0.7876, 1.688, 0.0], ["C", 0.5, 0.2876, 1.688, 0.0], ["O", 0.1341, 0.9174, -1.117, 0.01], ["O", 0.3659, 0.4174, -1.117, -0.01], ["O", 0.6341, 0.4174, -1.117, -0.01], ["O", 0.8659, 0.9174, -1.117, 0.01], ["O", 0.1341, 0.0826, 1.117, 0.01], ["O", 0.3659, 0.5826, 1.117, -0.01], ["O", 0.6341, 0.5826, 1.117, -0.01], ["O", 0.8659, 0.0826, 1.117, 0.01], ["N", 0.0, 0.1199, -1.328, 0.02], ["N", 0.5, 0.6199, -1.328, -0.02], ["N", 0.1916, 0.837, -0.569, -0.01], ["N", 0.3084, 0.337, -0.569, 0.01], ["N", 0.6916, 0.337, -0.569, 0.01], ["N", 0.8084, 0.837, -0.569, -0.01], ["N", 0.1916, 0.163, 0.569, -0.01], ["N", 0.3084, 0.663, 0.569, 0.01], ["N", 0.6916, 0.663, 0.569, 0.01], ["N", 0.8084, 0.163, 0.569, -0.01], ["N", 0.0, 0.8801, 1.328, 0.02], ["N", 0.5, 0.3801, 1.328, -0.02], ["H", 0.1545, 0.7349, -2.163, 0.0], ["H", 0.3455, 0.2349, -2.163, 0.0], ["H", 0.6545, 0.2349, -2.163, 0.0], ["H", 0.8455, 0.7349, -2.163, 0.0], ["H", 0.236, 0.0724, -1.113, 0.0], ["H", 0.264, 0.5724, -1.113, 0.0], ["H", 0.736, 0.5724, -1.113, 0.0], ["H", 0.764, 0.0724, -1.113, 0.0], ["H", 0.236, 0.9276, 1.113, 0.0], ["H", 0.264, 0.4276, 1.113, 0.0], ["H", 0.736, 0.4276, 1.113, 0.0], ["H", 0.764, 0.9276, 1.113, 0.0], ["H", 0.1545, 0.2651, 2.163, 0.0], ["H", 0.3455, 0.7651, 2.163, 0.0], ["H", 0.6545, 0.7651, 2.163, 0.0], ["H", 0.8455, 0.2651, 2.163, 0.0], ["S", 0.0, 0.3387, -2.163, 0.01], ["S", 0.5, 0.8387, -2.163, -0.01], ["S", 0.0, 0.6613, 2.163, 0.01], ["S", 0.5, 0.1613, 2.163, -0.01]], "relaxed_in": "r²SCAN+rVV10"}, "bulk_crystal": {"cell": {"a": 6.831, "b": 6.985, "c": 7.998, "alpha": 83.85, "beta": 65.76, "gamma": 75.52}, "sites": [["Co", "1a", 0, 0, 0], ["C", "2i", 0.1689, 0.2953, 0.6756], ["C", "2i", 0.1898, 0.9072, 0.5187], ["C", "2i", 0.1962, 1.0053, 0.3597], ["C", "2i", 0.3402, 0.5448, 0.9332], ["C", "2i", 0.4261, 0.3526, 0.9655], ["O", "2i", 0.0121, 0.181, 0.1867], ["O", "2i", 0.3375, 0.8769, 0.9367], ["N", "2i", 0.0064, 0.0957, 0.3411], ["N", "2i", 0.0874, 0.2102, 0.8132], ["N", "2i", 0.4145, 0.6924, 0.9681], ["H", "2i", 0.2159, 0.5877, 0.8771], ["H", "2i", 0.3361, 0.8318, 0.5414], ["H", "2i", 0.3479, 0.0172, 0.2449], ["H", "2i", 0.3681, 0.2308, 0.9436], ["S", "2i", 0.2848, 0.4081, 0.4873]], "relaxed_in": "r²SCAN+rVV10", "starting_structure": "a measured one from the Crystallography Open Database"}}, "values": {"exfoliation_energy_meV_per_Å2": null, "layer_band_gap_eV": null, "layer_spacing_in_the_crystal_Å": 5.13, "shortest_contact_between_layers_Å": 2.3}, "ground_state": {"method": "r²SCAN+rVV10", "program": "dft", "energy_above_hull_meV_per_atom": 480, "magnetic_order": "antiferromagnetic"}, "notes_on_the_results": {"notes": ["The state of the free layer is in doubt, since its cell was still changing at our limit on its steps. So the relaxed layer's figures are unreliable, and none is given as a value. Its structure is given as its runs left it.", "The layer changes its shape when it's freed, with atoms moving by up to 2.4 Å.", "The layer's gap comes out indirect, with its valence top at Γ and its conduction bottom at Y, but by under 0.1 eV, too little for the method to settle.", "In HSE06, by the DFT code, at the same positions and without spin–orbit coupling, the layer's gap is 2.21 eV. The crystal's gap in HSE06 is 1.91 eV.", "The cell given is the layer's magnetic one, with 2 times the area of its chemical cell."]}, "run_times": {"this_property": ["r²SCAN+rVV10 single point, 5 runs (62 atoms, spin-polarised): from 66 s (4 k-points, cell with vacuum) to 90 s (72 k-points) on 16 vCPUs (AMD EPYC), summing to 6.7 min.", "r²SCAN+rVV10 relaxation in a fixed cell, 12 runs (62 atoms, 9 k-points, spin-polarised, cell with vacuum): from 72 s (6 steps) to 3.9 min (13 steps) on 16 vCPUs (AMD EPYC), summing to 25 min.", "r²SCAN+rVV10 single point with band energies, 2 runs (62 atoms, 4 k-points, spin-polarised, cell with vacuum): 2.4 min (bands at 33 k-points) and 2.5 min (bands at 32 k-points) on 16 vCPUs (AMD EPYC).", "HSE06 single point with band energies, 2 runs (62 atoms, spin-polarised): 2.0 min (12 k-points, bands at 7 k-points) and 2.4 min (2 k-points, bands at 2 k-points, cell with vacuum) on 32 vCPUs (AMD EPYC).", "Together these used 12 vCPU-hours."]}}